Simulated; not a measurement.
{"formula": "SrLaZn4", "space_group": "Imm2", "property": "optical response and colour of a metal", "method": {"name": "r²SCAN", "program": "dft", "known_error": "In our tests on 21 metals, its reflectance near 633 nm missed the measured one by 4 percentage points in the median, but by 19 to 28 in copper, TiN and AuAl₂, and in an earlier test by 38 in VN."}, "notes": ["The spectrum is that of independent particles, without local fields or spin–orbit coupling. The free electrons' damping isn't calculated, but taken as 0.1 eV. The transitions between bands are smeared by 0.1 eV, and their lifetimes, which would smooth peaks and dips, are left out.", "A reflectance is a flat surface's at normal incidence, and the colour is that of its mirror reflection in daylight. They and ε are means over polarisations. The film is free-standing and has that mean ε, and the sunlight is AM1.5G. The sphere is far smaller than the wavelength, and a value for a range is a mean over photon energy.", "r²SCAN misplaces the f levels of La, so the transitions from or to them are unreliable.", "The lowest plasmon is taken as the first energy at which ε₁ rises through zero with an ε₂ under 2, or under 5 if that zero is sharp. The strongest peak of energy loss can lie far higher. Over 8 eV ε₁ often grazes zero, so the plasmon can be many eV wide, and another zero could have counted. Its energy hasn't been tested against measurement."], "structure": {"cell": {"a": 4.639, "b": 7.676, "c": 7.722}, "sites": [["Sr", "2a", 0, 0, 0], ["La", "2b", 0, 0.5, 0.0757], ["Zn", "4d", 0, 0.1873, 0.3736], ["Zn", "4d", 0, 0.2958, 0.7058]], "relaxed_in": "r²SCAN", "starting_structure": "a calculated one from the Open Quantum Materials Database"}, "values": {"unscreened_plasma_energy_of_free_electrons_eV": 3.36, "least_unscreened_plasma_energy_over_polarisations_eV": 3.01, "polarisation_of_plasmon_and_onset": "along a", "lowest_plasmon_eV": 11.8, "interband_onset_eV": null, "reflectance_percent": {"450 nm": 59, "550 nm": 62, "633 nm": 64, "650 nm": 65}, "permittivity_at_633_nm": {"ε1": -9.2, "ε2": 16}, "interband_ε2": {"0.5 eV": 87, "0.75 eV": 63, "1 eV": 39, "1.25 eV": 32, "1.5 eV": 27, "2 eV": 15, "3 eV": 6.5, "5 eV": 5.8}, "plasmonic_quality_−ε1/ε2_at_633_nm": 0.57, "colour_CIELAB": {"L*": 83, "a*": 0, "b*": 3, "C*": 3}, "sunlight_absorbed_by_an_opaque_piece_percent": 35, "daylight_through_a_10_nm_film_percent": 29, "width_of_hyperbolic_range_eV": 0.0, "absorption_of_a_small_sphere_in_water_um2_per_um3": {"400 to 700 nm": 25, "700 to 1350 nm": 4.5}, "mean_interband_ε2_from_800_to_2500_nm": 47}, "ground_state": {"method": "r²SCAN", "program": "dft", "energy_above_hull_meV_per_atom": 6, "magnetic_order": "none"}, "notes_on_the_results": {"notes": ["The free electrons' plasma energy is 3.36 eV (3.7 along a, 3.0 along b and 3.3 along c). The plasmon is given for light polarised along a, where the crystal conducts best. That polarisation's ε₁ first rises through zero at 3.25 eV, but with an ε₂ of 6.2 that is too damped to count as a plasmon. The lowest zero that is sharp, or has little loss, is the plasmon at 11.80 eV.", "Up to 8 eV, the mean ε₂ of the transitions between bands has a local peak of 7.2 at 4.4 eV. For light polarised along a, the ε₂ of the transitions between bands is already over 1 at 0.3 eV, the lowest energy that is looked at, so no onset is given. A clear window, in which it stays under 1 just above the plasmon, is looked for only where the plasmon lies under 5 eV.", "At 633 nm, depending on the polarisation, it reflects 66% along a, 65% along b and 63% along c, a contrast of 3 points.", "The absorption of a small sphere of it in water has no strong, clear peak between 0.5 and 5 eV, but rises to 92 μm² per μm³ by 5 eV. The sphere's plasmon needs ε₁ near −3.5 and a small ε₂.", "From 3.26 eV to 4.16 eV, ε₁ is negative for one polarisation and positive for another, and that is the widest of several such stretches. But to count as hyperbolic it has to be larger in size than ε₂ in both, and no such range is 0.05 eV wide. Within that stretch it comes nearest at 3.40 eV, where ε is 0.56 + 6.9i along a, −3.8 + 6.6i along b and −2.9 + 4.7i along c.", "The remaining notes are on the crystal's structure and ground state.", "Another structure of this formula, one built by analogy with a form of SrErZn₄, in space group P6/mmm, lies 6 meV per atom below the crystal."]}, "run_times": {"this_property": ["r²SCAN single point with independent-particle optics (6 atoms, 500 k-points, 57 empty bands, k·p interpolation between the k-points): 16 min on 4 vCPUs (AMD EPYC)."]}}